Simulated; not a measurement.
{"formula": "TaV2Al", "space_group": "P4/mmm", "property": "magnetic ordering temperature, exchange couplings and magnons", "method": {"name": "r²SCAN linear response, with a classical Monte Carlo", "program": "The DFT code and UppASD 6.0.2"}, "notes": ["The spins are turned slightly, with all the electrons free to relax, and the energy is mapped on E = −Σ J e·e over pairs of unit vectors, so a positive J favours parallel spins.", "The Curie–Weiss temperature is much rougher than an ordering temperature, and can have the wrong sign where couplings compete.", "A coupling's neighbours are the number of such pairs that an atom of its first site has, on average.", "The values leave out spin–orbit coupling.", "The remaining notes are on the crystal's structure and ground state.", "r²SCAN can give a metal moments that are too large, or that the real one lacks, and can choose the wrong order.", "r²SCAN's large moments on V made several metals' volumes over 5% too large in our tests."], "caution": "Some of these results are doubtful; see the notes after them.", "structure": {"cell": {"a": 4.351, "c": 3.27}, "sites": [["Ta", "1a", 0, 0, 0], ["V", "2e", 0, 0.5, 0.5], ["Al", "1c", 0.5, 0.5, 0]], "relaxed_in": "r²SCAN", "starting_structure": "a calculated one from the Alexandria database"}, "values": {"neel_temperature_K": 2040, "mean_field_temperature_K": 2570, "curie_weiss_temperature_K": -1590, "model_keeps_the_order": true, "magnon_bandwidth_meV": 765, "fastest_magnon_speed_km_per_s": 190, "mean_spins_with_what_they_induce_μB": {"V": 1.96}, "chief_couplings": [{"pair": "V–V", "distance_Å": 3.08, "neighbours": 4, "spins": "opposed", "J_meV": -82.1}, {"pair": "V–V", "distance_Å": 3.27, "neighbours": 2, "spins": "opposed", "J_meV": -38.5}, {"pair": "V–V", "distance_Å": 4.35, "neighbours": 4, "spins": "parallel", "J_meV": 18.4}, {"pair": "V–V", "distance_Å": 4.49, "neighbours": 8, "spins": "parallel", "J_meV": 13.5}, {"pair": "V–V", "distance_Å": 5.44, "neighbours": 4, "spins": "opposed", "J_meV": -25.6}, {"pair": "V–V", "distance_Å": 5.44, "neighbours": 4, "spins": "opposed", "J_meV": -16.2}, {"pair": "V–V", "distance_Å": 6.54, "neighbours": 2, "spins": "parallel", "J_meV": -4.6}, {"pair": "V–V", "distance_Å": 7.62, "neighbours": 16, "spins": "parallel", "J_meV": -1.5}]}, "ground_state": {"method": "r²SCAN", "program": "dft", "energy_above_hull_meV_per_atom": 69, "magnetic_order": "antiferromagnetic"}, "notes_on_the_results": {"notes": ["The state that began with all its spins parallel has lost its moments, and lies 170 meV per spin above this order in r²SCAN, which is far less than parallel spins do in the model. So its spins don't follow the model, and none of these values can be relied on.", "Its ordering temperature is far above any that has been measured, so it is probably much too high.", "In this calculation it is a metal.", "All of one atom's couplings add up to: V +664 meV. In such a sum each counts as positive where it favours this order. The model fades them out between 12 and 24 Å, and each sum is of the faded ones, though the chief couplings are given whole. In the model, parallel spins lie 537 meV per spin above this order, with the structure held.", "In the model this order is stable against every small turn, so no spiral, canting or other order lies lower.", "The magnons are from linear spin-wave theory without anisotropy. The higher magnons would be broadened by the electrons' spin flips.", "The response is on a k-mesh of 864 points, with a smearing of 0.1 eV.", "A metal's distant couplings converge slowly. In our test on 142 metals of up to 16 atoms, by the force theorem, a k-mesh 1.5 times as fine, with the couplings faded out by 36 Å, changed the mean-field temperature by a median 1%. It changed those stiffnesses and magnon speeds that we would give as values by a median 3%, and one in ten by over 14%, and it reversed the order's stability against small turns in 9 of the metals.", "The remaining notes are on the crystal's structure and ground state.", "The crystal lies 69 meV per atom above another structure of this formula, one built by analogy with a form of Mn₂TaAl, in space group Fm-3m."]}, "run_times": {"this_property": ["r²SCAN single point (8 atoms, 108 k-points, spin-polarised, light settings): 8 s on 4 vCPUs (Intel Xeon).", "r²SCAN single point with exchange couplings (8 atoms, 864 k-points, spin-polarised): 8.2 min on 8 vCPUs (Intel Xeon).", "UppASD, classical Heisenberg Monte Carlo temperature scan with the model's ground state and spin waves (4 spins and 3,772 couplings per cell, supercells of some thousands of spins): 5.3 min on 4 vCPUs (AMD EPYC).", "Together these used 87 vCPU-minutes."]}}